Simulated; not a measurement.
{"formula": "Mg10Si3O14F4", "space_group": "Pnnm", "property": "refractive index and optical absorption", "method": {"name": "r²SCAN by independent particles, moved to HSE06's gap, without excitons, local fields, phonons or spin–orbit coupling", "program": "dft", "known_error": "In our tests on 54 crystals with direct gaps over 1.2 eV, it missed the refractive index measured below the gap by 3% on average, while Abbe numbers were about a quarter too high, and absorption near the edge was often only half the measured."}, "notes": ["The onsets share the error of HSE06's gap. In our tests on 19 crystals other than halides to which it gave over 6 eV, HSE06 missed the measured gap, mostly an edge of absorption, by 0.65 eV on average, and was usually too narrow.", "The remaining notes are on the crystal's structure and ground state.", "The measured crystal that matches it was made under high pressure, and may be only metastable at normal pressure.", "The gap in r²SCAN is typically 20 to 30% too narrow, by our tests."], "values": {"refractive_index_at_long_wavelengths": 1.6, "electronic_permittivity": 2.57, "refractive_index_at_589_nm": 1.61, "refractive_index_at_589_nm_by_polarisation": {"along a": 1.62, "along b": 1.61, "along c": 1.61}, "birefringence_at_long_wavelengths": 0.009, "birefringence_at_589_nm": 0.009, "abbe_number": 85, "onset_of_direct_absorption_at_1_per_μm_eV": 7.23, "onset_above_band_gap_eV": 0.27, "onset_of_direct_absorption_at_10_per_μm_eV": 8.24, "direct_absorption_at_589_nm_per_μm": 0, "efficiency_of_an_ideal_solar_cell_0.5_μm_thick_by_direct_absorption_percent": 0.0}, "structure": {"cell": {"a": 5.031, "b": 13.944, "c": 8.629}, "sites": [["Mg", "4e", 0, 0, 0.3464], ["Mg", "4f", 0, 0.5, 0.3166], ["Mg", "4g", 0.3356, 0.1707, 0], ["Mg", "8h", 0.1519, 0.8244, 0.1797], ["Si", "2a", 0, 0, 0], ["Si", "4g", 0.0087, 0.3757, 0], ["O", "4g", 0.0074, 0.2563, 0], ["O", "4g", 0.2873, 0.5796, 0], ["O", "4g", 0.3076, 0.9192, 0], ["O", "8h", 0.1461, 0.0732, 0.1458], ["O", "8h", 0.1711, 0.4097, 0.1585], ["F", "8h", 0.0073, 0.2575, 0.3352]], "relaxed_in": "r²SCAN", "starting_structure": "a measured one from the Crystallography Open Database"}, "ground_state": {"method": "r²SCAN", "program": "dft", "energy_above_hull_meV_per_atom": 36, "magnetic_order": "none"}, "notes_on_the_results": {"notes": ["Every transition is moved up by 1.07 eV, which makes the least direct gap 6.99 eV, as in HSE06. The band gap in HSE06 is 6.96 eV, and without phonons nothing is absorbed between the two.", "The transition across r²SCAN's least direct gap, at Γ, is forbidden or nearly so: its Kane energy 2|p|²/m is under 0.01 eV. The first transition at that point whose mean Kane energy is 1 eV or more lies 0.39 eV higher.", "Some polarisation reaches 1 per μm at 7.10 eV, and at 7.40 eV all of them do, a spread of 0.30 eV. By axis, it is first reached at 7.15 eV along a, 7.10 eV along b and 7.40 eV along c.", "Up to 14 eV, the mean ε₂, smoothed, has a peak of 2.7 at 12.4 eV."]}, "run_times": {"this_property": ["HSE06 single point with band energies (62 atoms, 18 k-points, bands at 7 k-points): 64 s on 32 vCPUs (AMD EPYC).", "r²SCAN single point with independent-particle optics, 2 runs (62 atoms, 30 k-points): 44 s (1 k-point for the optics, 107 empty bands) and 17 min (157 empty bands) on 16 vCPUs (AMD EPYC).", "Together these used 5.3 vCPU-hours."]}}